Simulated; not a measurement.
{"formula": "Mn3WO6", "space_group": "R3", "property": "lattice thermal conductivity", "of": {"temperature_K": 300}, "method": {"name": "the phonons' Boltzmann equation with three-phonon, four-phonon and isotope scattering but none by spins, and wave-like tunnelling between branches, on forces from r²SCAN+U", "program": "The DFT code, phono3py 4.13 and FourPhonon 1.3, with our own scripts for the force constants", "known_error": "In our test of r²SCAN near 300 K on 44 crystals that are bonded in three dimensions, it lay typically 13% above single crystals' measured values and 50% above polycrystals', and one in ten was off by a factor of 2. None of those was a metal or a magnet, or held hydrogen."}, "notes": ["The crystal is taken as perfectly ordered, and any mixing of its elements on one kind of site, as in a solid solution, would usually lower the conductivity, and greatly if their masses differ widely.", "The conductivity is a mean over directions, for the perfect lattice as it is at 0 K, whether or not that survives to this temperature.", "The force constants were fitted to the forces in 142 randomly displaced supercells, with Born charges found by perturbation theory with PBEsol+U, on the crystal as relaxed in that, with a U of 3.9 eV on Mn and 6.2 eV on W.", "The forces are those of the ferrimagnetic state that was calculated, at 0 K. Heat that the spins carry is left out, and so is their scattering of phonons. That scattering would lower the lattice's part, above all where the spins are disordered. In our test at 300 K, MnF₂, MnO and MnTe, and NiO and Fe₂O₃ with a U, came out at 0.7 to 1.4 times their measured conductivities, but Cr₂O₃ at 3.4 times.", "The strongest bonds set the cubic forces' share, which says little of a loosely held atom.", "The carriers' medians are weighted by the heat that each mode carries, and that of the free path needn't be the product of the other two. These medians follow whichever modes still carry the heat, so more scattering can raise them.", "Branches are counted from the lowest at each wavevector.", "The phonons' mesh has 1,089 wavevectors, and a listed mode's share of the heat is that of all its equivalent wavevectors together. The modes nearest Γ also stand for the longer waves that the mesh misses, so their shares, and those of the lowest frequencies, depend on the mesh.", "Tunnelling between branches is in the conductivity, and is left out of the shares of the heat and of the medians.", "An element's sites are numbered in the order in which the structure lists them.", "The heat capacity and the diffusivity too are the vibrations' alone.", "Wavevectors q are in the reciprocal axes of the conventional cell.", "The values leave out spin–orbit coupling.", "The remaining notes are on the crystal's structure and ground state.", "In our tests on oxides of divalent Mn or Ni, the gap in r²SCAN with a U was mostly too narrow, by up to 1.8 eV.", "r²SCAN+U can choose the wrong magnetic order, or give one to a crystal that really has none."], "values": {"conductivity_W_per_m_K": 3.5, "conductivity_by_axis_W_per_m_K": {"a": 3.6, "b": 3.6, "c": 3.3}, "isotopically_pure_conductivity_W_per_m_K": 3.5, "conductivity_in_100_nm_grains_W_per_m_K": 2.5, "conductivity_by_axis_within_one_100_nm_grain_W_per_m_K": {"a": 2.6, "b": 2.6, "c": 2.3}, "frequency_below_which_heat_is_carried_in_100_nm_grains_cm-1": {"50%": 64, "90%": 182}, "percent_of_heat_by_the_lowest_three_branches_in_100_nm_grains": 78, "lattice_thermal_diffusivity_mm2_per_s": 1.2, "isochoric_heat_capacity_MJ_per_m3_K": 2.86, "heat_carriers": {"median_free_path_nm": 36, "median_speed_km_per_s": 2.8, "median_lifetime_ps": 9.4, "percent_of_heat_capacity_that_carries_half_the_heat": 0.42}, "frequency_below_which_heat_is_carried_cm-1": {"50%": 51, "90%": 145}, "percent_of_heat_by_frequency_cm-1": {"0 to 25": 10, "25 to 50": 38, "50 to 75": 24, "75 to 100": 12, "100 to 125": 2, "125 to 150": 4, "150 to 175": 2, "175 to 200": 1, "200 to 225": 1, "225 to 250": 1, "over 250": 4}, "percent_of_heat_by_branch": {"1": 21, "2": 36, "3": 28, "4": 1, "5": 3, "6": 2, "7 to 30": 10}, "modes_that_carry_the_most_heat": [{"branch": 3, "at": "q = (1/11, 0, 0)", "equivalent_wavevectors": 6, "frequency_cm-1": 40, "speed_km_per_s": 6.0, "lifetime_ps": 25, "percent_of_heat": 9.1}, {"branch": 2, "at": "q = (1/11, 0, 1/3)", "equivalent_wavevectors": 6, "frequency_cm-1": 32, "speed_km_per_s": 3.0, "lifetime_ps": 52, "percent_of_heat": 5.0}, {"branch": 3, "at": "q = (0, 0, 1/3)", "equivalent_wavevectors": 2, "frequency_cm-1": 44, "speed_km_per_s": 5.4, "lifetime_ps": 32, "percent_of_heat": 4.6}, {"branch": 2, "at": "q = (1/11, 0, 0)", "equivalent_wavevectors": 6, "frequency_cm-1": 20, "speed_km_per_s": 3.1, "lifetime_ps": 42, "percent_of_heat": 4.1}, {"branch": 1, "at": "q = (0, 1/11, 1/3)", "equivalent_wavevectors": 6, "frequency_cm-1": 30, "speed_km_per_s": 3.0, "lifetime_ps": 39, "percent_of_heat": 3.7}, {"branch": 1, "at": "q = (1/11, 0, 0)", "equivalent_wavevectors": 6, "frequency_cm-1": 17, "speed_km_per_s": 2.8, "lifetime_ps": 40, "percent_of_heat": 3.2}, {"branch": 3, "at": "q = (1/11, 0, 1/3)", "equivalent_wavevectors": 6, "frequency_cm-1": 58, "speed_km_per_s": 5.4, "lifetime_ps": 9.7, "percent_of_heat": 3.0}, {"branch": 3, "at": "q = (0, 1/11, 1/3)", "equivalent_wavevectors": 6, "frequency_cm-1": 56, "speed_km_per_s": 5.2, "lifetime_ps": 8.6, "percent_of_heat": 2.4}], "heat_capacity_weighted_anharmonic_linewidth_percent_of_frequency": 3.7, "cubic_forces_at_classical_thermal_displacements_percent_of_harmonic": 17, "four_phonon_percent_of_heat_carrying_phonons_scattering": 10, "tunnelling_percent_of_conductivity": 12}, "structure": {"cell": {"a": 5.325, "c": 14.071}, "sites": [["Mn", "3a", 0, 0, 0], ["Mn", "3a", 0, 0, 0.2254], ["Mn", "3a", 0, 0, 0.505], ["W", "3a", 0, 0, 0.7167], ["O", "9b", 0.011, 0.3783, 0.4489], ["O", "9b", 0.0575, 0.6812, 0.2903]], "relaxed_in": "r²SCAN+U (U = 1.7 eV on Mn and 3 eV on W)", "starting_structure": "a calculated one from the Open Quantum Materials Database"}, "ground_state": {"method": "r²SCAN+U", "program": "dft", "energy_above_hull_meV_per_atom": 9, "magnetic_order": "ferrimagnetic"}, "notes_on_the_results": {"notes": ["The conductivity would be 10% higher without four-phonon scattering, and unchanged in the relaxation-time approximation.", "Our own correction for the longest sound waves, which phono3py's mesh samples poorly, gives 15% of the conductivity.", "The grains' walls are taken to scatter every phonon. The conductivity in grains includes 0.41 W/(m K) of tunnelling, which was calculated again with the walls' scattering added to the modes' widths. The values by axis within one grain include tunnelling.", "Tunnelling isn't calculated again for the mean values without four-phonon scattering and with one isotope of each element, but is held at 0.41 W/(m K).", "By the fitted force constants, the lowest optical mode at Γ is 111 cm⁻¹, moving the atoms mostly along c, with 81% of its kinetic energy on Mn (74% on Mn1) and 17% on W; and the lowest mode of the waves that double the cell, at q = (0, 1/2, 1), is 76 cm⁻¹, with 53% of its kinetic energy on W, 35% on Mn (19% on Mn1 and 10% on Mn3) and 13% on O. A mode can be low because its atoms are heavy, so these shares needn't show which atom is held most loosely.", "A separate calculation of its harmonic spectrum, by frozen waves, found no imaginary mode at its own wavevectors."]}, "run_times": {"this_property": ["Drawing of randomly displaced supercells: 2 s on 4 vCPUs (AMD EPYC).", "r²SCAN+U single point, 110 runs (spin-polarised): from 10 s (40 atoms, 2×2×2 k-mesh) to 50 s (50 atoms, 12 k-points) on 16 vCPUs, summing to 28 min.", "r²SCAN+U single point, 36 runs (30 atoms, spin-polarised): from 17 s (9 k-points) to 27 s (12 k-points) on 4 vCPUs (AMD EPYC), summing to 14 min.", "PBEsol+U single point, 2 runs (10 atoms, spin-polarised): 7 s (98 k-points) and 19 s (7×7×7 k-mesh) on 4 vCPUs (AMD EPYC).", "PBEsol+U relaxation (10 atoms, 98 k-points, spin-polarised, 6 steps): 17 s on 4 vCPUs (AMD EPYC).", "PBEsol+U single point with band energies (10 atoms, 7×7×7 k-mesh, bands at 92 k-points, spin-polarised): 12 s on 16 vCPUs (Intel Xeon).", "PBEsol+U single point with band energies, 2 runs (10 atoms, 7×7×7 k-mesh, spin-polarised): 25 s (bands at 52 k-points) and 28 s (bands at 60 k-points) on 4 vCPUs (AMD EPYC).", "PBEsol+U DFPT permittivity and Born charges with their ground state (10 atoms, 5×5×5 k-mesh, further k-points of its own for the field's response, spin-polarised): 18 s on 16 vCPUs (Intel Xeon).", "phono3py and FourPhonon, phonon Boltzmann transport with three-phonon scattering and randomly sampled four-phonon processes, after a fit of force constants to given forces (10 atoms, 1,089 three-phonon q-points): 4.2 min on 16 vCPUs (AMD EPYC).", "Together these used 9.7 vCPU-hours."]}}